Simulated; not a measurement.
{"formula": "Sr2PtAlO6", "space_group": "R-3m", "property": "relaxed structure and formation energy", "method": {"name": "r²SCAN", "program": "our DFT code", "known_error": "On oxides and halides in our tests, it missed measured formation enthalpies by 0.07 eV per atom and volumes by 1% on average. Its competing phases and elements may have used any of our builds. Put on one zero, their energies agreed within 0.13 meV per atom in nine of ten, but about one magnetic run in fifty ended in another state."}, "notes": ["A learned potential took the relaxation's first steps, and DFT finished it. No distortion of lower symmetry was looked for, except any that an order of spins or orbitals brings, so the crystal may be unstable against one.", "The values with spin–orbit coupling rest on a further run, with no atom moved and the spins started along c. All the others leave it out. In our tests on six compounds, our DFT code and VASP differed by 0.01 eV per atom on average in the coupling's effect on the formation energy.", "The hull is built from a list of measured and predicted phases of these elements, in the same method. Most of those were relaxed by a learned potential and then loosely by DFT, which in a few left the potential's cell as it was.", "In our tests the cohesive energies of 22 transition metals missed by 0.4 eV per atom on average, and a compound carries its elements' errors in proportion.", "The states at the Fermi level are averaged over about 0.1 eV.", "A label such as Sr1 counts that element's sites, in the structure's order.", "The formation energy is relative to fcc Sr (ferromagnetic in r²SCAN, unlike the real metal; the moments lower that metal by about 8 meV per Sr atom), fcc Pt, fcc Al and O₂ molecules.", "Our list of phases has no other structure of this formula, so none was compared.", "Without a U, r²SCAN can turn an insulating oxide or halide with moments into a metal.", "r²SCAN can give a metal moments that are too large, or that the real one lacks, and can choose the wrong order."], "caution": "Some of these results are doubtful; see the notes after them.", "structure": {"cell": {"a": 5.517, "c": 27.826}, "sites": [["Sr", "6c", 0, 0, 0.1271], ["Sr", "6c", 0, 0, 0.2854], ["Pt", "6c", 0, 0, 0.4097], ["Al", "3a", 0, 0, 0], ["Al", "3b", 0, 0, 0.5], ["O", "18h", 0.1559, 0.8441, 0.4571], ["O", "18h", 0.1606, 0.8394, 0.0385]], "relaxed_in": "r²SCAN", "before_relaxation": {"source": "a calculated one from the Alexandria database", "space_group": "R-3m", "cell": {"a": 5.58, "c": 28.201}, "sites": [["Sr", "6c", 0, 0, 0.1257], ["Sr", "6c", 0, 0, 0.2851], ["Pt", "6c", 0, 0, 0.4097], ["Al", "3a", 0, 0, 0], ["Al", "3b", 0, 0, 0.5], ["O", "18h", 0.1561, 0.8439, 0.4572], ["O", "18h", 0.1596, 0.8404, 0.0386]]}}, "values": {"formation_energy_eV_per_atom": -2.299, "energy_above_hull_meV_per_atom": 41, "cohesive_energy_eV_per_atom": 5.29, "band_gap_eV": 0.0, "states_at_fermi_level_per_eV_per_atom": 0.2, "unenhanced_sommerfeld_coefficient_mJ_per_K2_per_mol_of_atoms": 0.48, "density_g_per_cm3": 6.7, "volume_Å3_per_atom": 12.23, "magnetic_order": "ferromagnetic", "kind_of_order_is_decided_in_this_method": false, "net_moment_μB_per_formula_unit": 1.0, "formation_energy_with_spin_orbit_eV_per_atom": -2.315, "band_gap_with_spin_orbit_eV": 0.0, "dimensions_of_bonding": 3, "is_polar": false, "nearest_neighbours_Å": {"Al–O": 1.87, "Pt–O": 1.96, "Sr–O": 2.71}, "neighbours": {"Sr1": "12 O (6 at 2.76, 3 at 2.85 and 3 at 2.90 Å) [SrO₁₂ anticuboctahedron]", "Sr2": "12 O (3 at 2.71, 6 at 2.77 and 3 at 2.92 Å) [SrO₁₂ cuboctahedron]", "Pt": "6 O (3 at 1.96 and 3 at 1.99 Å) [PtO₆ octahedron, angles 81 to 94°]", "Al1": "6 O at 1.87 Å [AlO₆ octahedron]", "Al2": "6 O at 1.91 Å [AlO₆ octahedron, angles 85 to 95°]", "O1 and O2": "1 Al at 1.87 to 1.91 Å, 1 Pt at 1.96 to 1.99 Å (Al–O–Pt 80 to 178°) and 4 Sr at 2.71 to 2.92 Å"}, "shortest_distances_of_other_pairs_Å": {"Pt–Al": 2.51, "Sr–Pt": 3.28, "Sr–Al": 3.37, "Sr–Sr": 3.87}, "lowest_mixture_of_other_formulas": [{"formula": "Sr2Pt3O9", "space_group": "I23", "share_of_atoms": 0.382, "formation_energy_eV_per_atom": -1.404, "structure_is_by_analogy": true}, {"formula": "SrAl2O4", "space_group": "P2_1", "share_of_atoms": 0.35, "formation_energy_eV_per_atom": -3.323, "structure_is_from": "the Materials Project"}, {"formula": "Sr4PtO6", "space_group": "R-3c", "share_of_atoms": 0.2, "formation_energy_eV_per_atom": -2.488, "structure_is_from": "the Materials Project"}, {"formula": "SrO2", "space_group": "C2/c", "share_of_atoms": 0.068, "formation_energy_eV_per_atom": -2.097, "structure_is_from": "OQMD"}], "energy_above_that_mixture_meV_per_atom": 41}, "notes_on_the_results": {"notes": ["Through its 12 O, Sr1 shares faces with 7 Sr, 3 Pt and 4 Al, and corners with 9 Sr and 3 Pt. Through its 12 O, Sr2 shares faces with 7 Sr, 4 Pt and 3 Al, and corners with 9 Sr and 3 Al. Through its 6 O, Pt shares faces with 7 Sr and 1 Al, and corners with 3 Sr and 3 Al. Through its 6 O, Al1 shares faces with 8 Sr, and corners with 6 Pt. Through its 6 O, Al2 shares faces with 6 Sr and 2 Pt, and corners with 6 Sr.", "The SrO₂ in the mixture lies 9 meV per atom below a measured form, which is in space group I4/mmm (COD 1010114).", "The magnetic order is undecided, since the lowest states are too close to rank with confidence.", "The Pt ions lie on a symmetry axis and, by a rough count from the net moment, may have their d level partly filled. Uniform strains that split it led to no clearly lower state, but no run started from a Jahn–Teller distortion that alternates from ion to ion. So r²SCAN could have missed a gap that needs such a distortion, or an order of the orbitals or charges.", "It has no gap, as the valence and conduction bands overlap, by at least 0.37 eV.", "With spin–orbit coupling it has no gap, as the valence and conduction bands, of both spins together, overlap by at least 0.30 eV. Without it there is none, as they overlap by at least 0.37 eV. The two overlaps come from different k-points, so a change in them needn't all be the coupling's. Its states at the Fermi level have no value with spin–orbit coupling, since the ground state and the further runs with it and without it don't all have the same net moment, which may or may not be the coupling's doing.", "The moments vanish in a run with spin–orbit coupling, so the magnetic order that is given may exist only without it."]}, "run_times": {"relaxation_and_ground_state": ["The learned potential PET-MAD, first guess at the structure, which DFT may not use (20 atoms): 17 s on 4 vCPUs (AMD EPYC).", "Our DFT code, r²SCAN single point, 4 runs (20 atoms): from 10 s (108 k-points, light settings) to 37 s (108 k-points, spin-polarised, light settings) on 4 vCPUs (AMD EPYC), summing to 80 s.", "Our DFT code, r²SCAN single point, 12 runs (spin-polarised): from 7 s (20 atoms, 200 k-points, light settings) to 29 s (40 atoms, 100 k-points, light settings) on 16 vCPUs (AMD EPYC), summing to 3.1 min.", "Our DFT code, r²SCAN relaxation (20 atoms, 196 k-points, spin-polarised, 6 steps): 16 s on 16 vCPUs (AMD EPYC).", "Our DFT code, r²SCAN single point with band energies, 4 runs (20 atoms, 392 k-points, spin-polarised): from 16 s (bands at 10 k-points) to 44 s (bands at 397 k-points) on 16 vCPUs (AMD EPYC), summing to 1.7 min.", "Our DFT code, r²SCAN single point with density of states (20 atoms, 108 k-points, 864-point k-mesh for the density of states, spin-polarised): 21 s on 16 vCPUs (AMD EPYC).", "Our DFT code, r²SCAN+SOC single point with density of states, 2 runs (20 atoms, 108 k-points, 864-point k-mesh for the density of states): 67 to 72 s each on 16 vCPUs (AMD EPYC).", "Our DFT code, r²SCAN+SOC single point with band energies (20 atoms, 108 k-points, bands at 17 k-points): 45 s on 16 vCPUs (AMD EPYC).", "Our DFT code, r²SCAN+SOC single point with density of states (20 atoms, 108 k-points, 864-point k-mesh for the density of states): 5.9 min on 32 vCPUs (AMD EPYC).", "Together these used 5.5 vCPU-hours."]}}